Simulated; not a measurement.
{"formula": "BaCa2MgSi2O8", "space_group": "P-3", "property": "Raman spectrum", "method": {"name": "harmonic modes at Γ, from force constants, Born charges and Raman tensors by perturbation theory in r²SCAN, with Placzek's formula for a powder's areas at 532 nm and 300 K, off resonance", "program": "The DFT code, with our own scripts for the modes, their symmetries and their areas", "known_error": "In our tests on 40 insulators, half of 110 measured Raman lines were met within 1.4%, and nine in ten within 7%; the line of largest area was the one that is measured strongest in 8 of 10 crystals (whose spectra we took from memory), and no efficiency was set against a measured one."}, "notes": ["Strongest means of largest area. Widths aren't calculated, and a narrow line may stand taller.", "Only a few kinds of bond are examined in naming a mode's motion, so it may also stretch others.", "The remaining notes are on the crystal's structure and ground state.", "The gap in r²SCAN is typically 20 to 30% too narrow, by our tests."], "caution": "The crystal's structure or ground state is in some doubt; see the notes after the results.", "structure": {"cell": {"a": 5.425, "c": 6.8}, "sites": [["Ba", "1a", 0, 0, 0], ["Ca", "2d", "1/3", "2/3", 0.3407], ["Mg", "1b", 0, 0, 0.5], ["Si", "2d", "1/3", "2/3", 0.7727], ["O", "2d", "1/3", "2/3", 0.0085], ["O", "6g", 0.1163, 0.3544, 0.6752]], "relaxed_in": "r²SCAN", "starting_structure": "a measured one from the Crystallography Open Database"}, "values": {"lines_allowed_by_symmetry": 12, "strongest_line_cm-1": 876, "strongest_line_percent_of_area": 42, "strongest_line_efficiency_1e-9_per_cm_per_sr": 35, "total_efficiency_1e-9_per_cm_per_sr": 83, "lines": [{"frequency_cm-1": 140, "symmetry": "Eg", "area_percent_of_strongest": 14, "kinetic_energy_and_motion": "O 60%, Ca 29%"}, {"frequency_cm-1": 182, "symmetry": "Ag", "area_percent_of_strongest": 17, "kinetic_energy_and_motion": "Ca 75%"}, {"frequency_cm-1": 219, "symmetry": "Eg", "area_percent_of_strongest": 11, "kinetic_energy_and_motion": "O 57%, Ca 38%"}, {"frequency_cm-1": 226, "symmetry": "Ag", "area_percent_of_strongest": 15, "kinetic_energy_and_motion": "O 89%; turns SiO₄ groups"}, {"frequency_cm-1": 238, "symmetry": "Eg", "area_percent_of_strongest": 23, "kinetic_energy_and_motion": "O 55%, Ca 32%"}, {"frequency_cm-1": 309, "symmetry": "Ag", "area_percent_of_strongest": "<1", "kinetic_energy_and_motion": "O 68%, Si 25%; shifts SiO₄ groups"}, {"frequency_cm-1": 401, "symmetry": "Eg", "area_percent_of_strongest": 24, "kinetic_energy_and_motion": "O 96%; bends SiO₄ groups"}, {"frequency_cm-1": 521, "symmetry": "Eg", "area_percent_of_strongest": 13, "kinetic_energy_and_motion": "O 74%, Si 25%; bends SiO₄ groups"}, {"frequency_cm-1": 562, "symmetry": "Ag", "area_percent_of_strongest": 6, "kinetic_energy_and_motion": "O 76%, Si 17%; bends SiO₄ groups"}, {"frequency_cm-1": 862, "symmetry": "Eg", "area_percent_of_strongest": 3, "kinetic_energy_and_motion": "O 59%, Si 41%; stretches Si–O antisymmetrically"}, {"frequency_cm-1": 876, "symmetry": "Ag", "area_percent_of_strongest": 100, "kinetic_energy_and_motion": "O 100%; stretches Si–O symmetrically"}, {"frequency_cm-1": 1006, "symmetry": "Ag", "area_percent_of_strongest": 15, "kinetic_energy_and_motion": "O 53%, Si 47%; stretches Si–O antisymmetrically"}], "optical_modes_by_where_symmetry_allows_them": {"Raman": "6Ag + 6Eg", "infrared": "7Au + 7Eu"}, "mean_electronic_permittivity": 3.14}, "ground_state": {"method": "r²SCAN", "program": "dft", "energy_above_hull_meV_per_atom": 0, "magnetic_order": "none"}, "notes_on_the_results": {"notes": ["In the vibration at 876 cm⁻¹, with the largest move of an atom taken as 0.1 Å, the first-order changes of length include +0.09 to +0.10 Å for Si–O (1.60 to 1.64 Å long, and changing most at 1.60), −0.08 Å for Mg–O (2.07 Å long), −0.10 to −0.02 Å for Ca–O (2.26 to 2.39 Å long, and changing most at 2.26) and −0.02 to 0.00 Å for Ba–O (2.79 to 3.13 Å long, and changing most at 2.79).", "For the three strongest lines, the sites with at least 15% of the kinetic energy are: O2 (71%) and O1 (29%) in the Ag line at 876 cm⁻¹; O2 (73%) and O1 (23%) in the Eg line at 401 cm⁻¹; Ca (32%), O2 (29%) and O1 (26%) in the Eg line at 238 cm⁻¹. An element's sites are numbered in the structure's order.", "A separate calculation of its harmonic spectrum, by frozen waves, found no imaginary mode at its own wavevectors.", "The remaining notes are on the crystal's structure and ground state.", "Learned potentials relaxed some other structures of this formula and put them higher, and DFT didn't calculate them, so one may still be lower."]}, "run_times": {"this_property": ["r²SCAN DFPT Γ-point phonons, permittivity and Born charges with their ground state (14 atoms, 72 k-points, further k-points of its own for the field's response): 18 s on 16 vCPUs (AMD EPYC).", "r²SCAN DFPT Raman tensors and χ⁽²⁾ with their ground state (14 atoms, 3×3×3 k-mesh, 48-point k-mesh for the density and further k-points of its own for the field's response): 28 s on 16 vCPUs (AMD EPYC).", "Together these used 12 vCPU-minutes."]}}